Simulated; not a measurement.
{"formula": "Cu3TiO4", "space_group": "P2/m", "property": "Bader charges", "method": {"name": "r²SCAN+U (U = 1.4 eV on Ti), with Bader's analysis of the density", "program": "our DFT code", "known_error": "In our tests on over 100 crystals, our DFT code's and VASP's mean charges of an element differed by 0.01 e in the median, and by about 0.3 e at most, in perchlorates, where our DFT code's match a calculation with all the electrons."}, "notes": ["Sites are numbered by element in the order of the structure's list, and are given only where an element's atoms differ by 0.05 e or more.", "A Bader charge is not an oxidation state: in a salt it's usually smaller, and in an alloy it also counts how the atoms share the space.", "Our own script averages the atoms' charges, and gives any maximum of the density on a bond between two like atoms of a non-metal or metalloid to those atoms.", "The remaining notes are on the crystal's structure and ground state.", "r²SCAN binds monovalent Cu in oxides too weakly against divalent Cu and the metal, by about 0.1 eV for each Cu atom in our test against measurement. So it makes Cu₂O unstable against CuO and Cu, though the real one is stable.", "r²SCAN+U can choose the wrong magnetic order, or give one to a crystal that really has none."], "caution": "The crystal's structure or ground state is in some doubt; see the notes after the results.", "structure": {"cell": {"a": 5.469, "b": 2.961, "c": 5.986, "beta": 108.76}, "sites": [["Cu", "1a", 0, 0, 0], ["Cu", "1e", 0.5, 0.5, 0], ["Cu", "1f", 0, 0.5, 0.5], ["Ti", "1g", 0.5, 0, 0.5], ["O", "2m", 0.1144, 0, 0.3295], ["O", "2n", 0.449, 0.5, 0.69]], "relaxed_in": "r²SCAN+U (U = 1.4 eV on Ti)", "starting_structure": "a calculated one from the Alexandria database"}, "values": {"mean_charges_e": {"Cu": 0.81, "Ti": 2.37, "O": -1.2}, "charges_of_unlike_sites_e": {"Cu1": 0.62, "Cu2": 0.64, "Cu3": 1.18, "O1": -1.18, "O2": -1.23}, "mean_basin_volumes_Å3": {"Cu": 13.0, "Ti": 6.8, "O": 11.5}}, "ground_state": {"method": "r²SCAN+U", "program": "our DFT code", "energy_above_hull_meV_per_atom": 57, "magnetic_order": "antiferromagnetic"}, "notes_on_the_results": {"notes": ["The remaining notes are on the crystal's structure and ground state.", "Another structure of this formula, one from the Materials Project in space group Pnnm, lies 21 meV per atom below the crystal.", "In its magnetic order, a distortion shifts atoms by up to 0.04 Å, which is averaged out in the structure that is given.", "The crystal has moments on Cu, which has no U, and in our tests on such compounds the gap in r²SCAN+U was typically a third of HSE06's."]}, "run_times": {"this_property": ["Our DFT code, r²SCAN+U single point with Bader charges (32 atoms, 120 k-points, spin-polarised): 2.4 min on 16 vCPUs (AMD EPYC)."]}}